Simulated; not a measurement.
{"formula": "Tl2ZnBr3Cl", "space_group": "P2_1/m", "property": "refractive index and optical absorption", "method": {"name": "r²SCAN+rVV10 by independent particles, moved to HSE06's gap, without excitons, local fields, phonons or spin–orbit coupling", "program": "dft", "known_error": "In our tests on 54 crystals with direct gaps over 1.2 eV, it missed the refractive index measured below the gap by 3% on average, while Abbe numbers were about a quarter too high, and absorption near the edge was often only half the measured."}, "notes": ["If p, d or f levels of Tl form a band edge, spin–orbit coupling mixes them, which can brighten a weak or forbidden transition, though not one that parity forbids, and can shrink the spread between polarisations.", "The onsets share the error of HSE06's gap. In our tests on ten halides of Tl or Pb, HSE06 without spin–orbit coupling missed the measured gap by 0.3 eV on average, either way.", "In our tests on five halides of Tl or Pb, HSE06's gap with the coupling was 0.4 to 1.0 eV narrower than the measured one.", "Coordinates of k are in the reciprocal axes of the conventional cell.", "The remaining notes are on the crystal's structure and ground state.", "Without spin–orbit coupling, the gap in r²SCAN+rVV10 of a halide of Tl or Pb is typically about 10% too narrow.", "With spin–orbit coupling a gap in r²SCAN+rVV10 is usually too narrow, so it needn't be nearer the real one than the gap without."], "caution": "Some of these results are doubtful; see the notes after them.", "values": {"refractive_index_at_long_wavelengths": 2.04, "electronic_permittivity": 4.18, "refractive_index_at_589_nm": 2.12, "refractive_index_at_589_nm_by_polarisation": {"along b": 2.08, "nearly perpendicular to the bc plane": 2.1, "at 3° from c": 2.17}, "birefringence_at_long_wavelengths": 0.08, "birefringence_at_589_nm": 0.091, "abbe_number": 20, "onset_of_direct_absorption_at_1_per_μm_eV": 4.33, "onset_above_band_gap_eV": 0.17, "onset_of_direct_absorption_at_10_per_μm_eV": 4.74, "direct_absorption_at_589_nm_per_μm": 0, "efficiency_of_an_ideal_solar_cell_0.5_μm_thick_by_direct_absorption_percent": 0.0}, "structure": {"cell": {"a": 6.816, "b": 7.292, "c": 9.29, "beta": 110.4}, "sites": [["Tl", "2e", 0.1965, 0.25, 0.034], ["Tl", "2e", 0.3024, 0.25, 0.5951], ["Zn", "2e", 0.7997, 0.25, 0.2126], ["Br", "2e", 0.5742, 0.25, 0.3595], ["Br", "4f", -0.0337, 0.4924, 0.7151], ["Cl", "2e", 0.6251, 0.25, 0.9559]], "relaxed_in": "r²SCAN+rVV10", "starting_structure": "a calculated one, made by putting other elements into a structure from the Materials Project or the Crystallography Open Database and relaxing it with the learned potential PET-OMat"}, "ground_state": {"method": "r²SCAN+rVV10", "program": "dft", "energy_above_hull_meV_per_atom": 9, "magnetic_order": "none"}, "notes_on_the_results": {"notes": ["Every transition is moved up by 0.51 eV, which makes the least direct gap 4.28 eV, as in HSE06. The band gap in HSE06 is 4.16 eV, and without phonons nothing is absorbed between the two.", "The transition across r²SCAN+rVV10's least direct gap, at a point near k = (0.48, 0.28, 0.04), is weak: its Kane energy 2|p|²/m is 0.08 eV, as a mean over polarisations. The first transition at that point whose mean Kane energy is 1 eV or more lies 0.43 eV higher.", "Some polarisation reaches 1 per μm at 4.29 eV, and at 4.49 eV all of them do, a spread of 0.20 eV. The first polarisation lies nearly perpendicular to the ab plane and the last along a, 88° apart.", "Up to 11 eV, the mean ε₂, smoothed by 0.1 eV, has peaks of 7.4 at 5.7 eV and 3.7 at 10.4 eV.", "Spin–orbit coupling, which is left out, narrows the least direct gap by 0.40 eV, and may move the onsets by as much."]}, "run_times": {"this_property": ["HSE06 single point with band energies (14 atoms, 18 k-points, bands at 11 k-points): 32 s on 16 vCPUs (Intel Xeon).", "r²SCAN+rVV10 single point with independent-particle optics (14 atoms, 48 k-points, 24-point k-mesh for the optics, 142 bands, k·p interpolation between the k-points): 52 s on 4 vCPUs (Intel Xeon).", "r²SCAN+rVV10 single point with independent-particle optics (14 atoms, 48 k-points, 1 k-point for the optics, 37 empty bands): 26 s on 4 vCPUs (Intel Xeon).", "Together these used 14 vCPU-minutes."]}}